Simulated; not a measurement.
{"formula": "CaPbSn2Cl8", "space_group": "P-1", "property": "refractive index and optical absorption", "method": {"name": "r²SCAN with spin–orbit coupling, by independent particles, with the shift that would give HSE06's gap without the coupling, and without excitons, local fields or phonons", "program": "dft", "known_error": "In our tests it missed 15 measured gaps of compounds of Tl, Pb or Bi by 0.4 eV on average, mostly too low, and eight refractive indices were 4% too high."}, "notes": ["Each transition is smeared by 0.1 eV, which limits how well an onset is placed.", "In our tests on five halides of Tl or Pb, HSE06's gap with the coupling was 0.4 to 1.0 eV narrower than the measured one.", "The remaining notes are on the crystal's structure and ground state.", "Without spin–orbit coupling, the gap in r²SCAN+rVV10 of a halide of Tl or Pb is typically about 10% too narrow.", "With spin–orbit coupling a gap in r²SCAN+rVV10 is usually too narrow, so it needn't be nearer the real one than the gap without."], "values": {"refractive_index_at_long_wavelengths": 2.01, "electronic_permittivity": 4.04, "refractive_index_at_589_nm": 2.09, "refractive_index_at_589_nm_by_polarisation": {"at 15° from a": 2.05, "at 30° from b": 2.09, "at 32° from c": 2.14}, "birefringence_at_long_wavelengths": 0.072, "birefringence_at_589_nm": 0.082, "abbe_number": 16, "onset_of_direct_absorption_at_1_per_μm_eV": 3.55, "onset_above_band_gap_eV": 0.01, "onset_of_direct_absorption_at_10_per_μm_eV": 3.67, "direct_absorption_at_589_nm_per_μm": 0, "efficiency_of_an_ideal_solar_cell_0.5_μm_thick_by_direct_absorption_percent": 1.1}, "structure": {"cell": {"a": 5.962, "b": 6.676, "c": 8.828, "alpha": 89.32, "beta": 90.2, "gamma": 89.88}, "sites": [["Ca", "1a", 0, 0, 0], ["Pb", "1b", 0, 0, 0.5], ["Sn", "2i", 0.5282, 0.4966, 0.7549], ["Cl", "2i", 0.2076, 0.8092, 0.7636], ["Cl", "2i", 0.2721, 0.8878, 0.2402], ["Cl", "2i", 0.2559, 0.3353, 0.9548], ["Cl", "2i", 0.2605, 0.3534, 0.5464]], "relaxed_in": "r²SCAN+rVV10", "starting_structure": "a calculated one from the Alexandria database"}, "ground_state": {"method": "r²SCAN+rVV10", "program": "dft", "energy_above_hull_meV_per_atom": 51, "magnetic_order": "none"}, "notes_on_the_results": {"notes": ["Every transition is moved up by 0.51 eV, which without the coupling would make the least direct gap 4.18 eV, as in HSE06. The coupling narrows r²SCAN's least direct gap by 0.62 eV, to 3.04 eV, which the shift makes 3.55 eV. It narrows r²SCAN's band gap by 0.52 eV, and the same change turns the 4.06 eV in HSE06 into 3.54 eV.", "The polarisations' onsets lie close together: their spread, from where one reaches 1 per μm to where all do, is 0.03 eV.", "Up to 11 eV, the mean ε₂, smoothed by 0.1 eV, has peaks of 1.5 at 3.8 eV, 5.3 at 5.7 eV and 5.1 at 6.8 eV.", "Without the coupling, by the same functional and shift, absorption would reach 1 per μm at 4.18 eV, which is 0.12 eV above its band gap of 4.06 eV; the spread between polarisations would be 0.10 eV; the index at 589 nm would be 2.07; the Abbe number would be 18.3; a film's efficiency would be 0.0%."]}, "run_times": {"this_property": ["r²SCAN single point (12 atoms, 24 k-points): 12 s on 4 vCPUs (Intel Xeon).", "r²SCAN single point (12 atoms, 120 k-points): 10 s on 16 vCPUs (Intel Xeon).", "r²SCAN single point with band energies, 2 runs (12 atoms, 24 k-points): 13 s (bands at 60 k-points) and 21 s (bands at 108 k-points) on 16 vCPUs (Intel Xeon).", "r²SCAN single point with band energies, 2 runs (12 atoms, 24 k-points): 13 s (bands at 15 k-points) and 22 s (bands at 30 k-points) on 4 vCPUs (Intel Xeon).", "HSE06 single point with band energies (12 atoms, 18 k-points, bands at 10 k-points): 21 s on 16 vCPUs (Intel Xeon).", "r²SCAN+SOC single point with band energies (12 atoms, 24 k-points, with a search for the band edges over many further k-points): 22 s on 16 vCPUs (Intel Xeon).", "r²SCAN+SOC single point with independent-particle optics (12 atoms, 60 k-points, 480-point k-mesh for the optics, 244 bands): 12 min on 16 vCPUs (Intel Xeon).", "r²SCAN single point with independent-particle optics (12 atoms, 60 k-points, 480-point k-mesh for the optics, 122 bands): 2.0 min on 16 vCPUs (Intel Xeon).", "r²SCAN single point with independent-particle optics (12 atoms, 60 k-points, 122 bands, k·p interpolation between the k-points): 97 s on 4 vCPUs (Intel Xeon).", "Together these used 4.2 vCPU-hours."]}}